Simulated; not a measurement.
{"formula": "MnF2", "space_group": "P4_2/mnm", "property": "the optical frequencies, with the atoms that move in each", "method": {"name": "lattice dynamics at Γ, starting from the crystal as relaxed in HSEsol", "program": "our DFT code", "run_in": "HSEsol", "as_run": ["Our DFT code calculated the vibrations at Γ by perturbation theory in HSEsol, for the relaxed crystal, in its magnetic order."], "in_general": "The harmonic frequencies at the zone centre of the primitive cell are calculated in the ground state's own method and magnetic order, for a metal or an insulator. They leave out the longitudinal shift, anharmonicity and the rest of the zone, so they can't show that a crystal is stable. Against 15 or more crystals' measurements, r²SCAN's and HSE06's highest frequency was typically 2 or 3% off, more if soft. Our DFT code gives the force constants, or VASP the forces on displaced atoms, from which our own scripts take them. The scripts impose the crystal's symmetry and the acoustic sum rule, and find the modes."}, "values": {"lowest_optical_vibration_at_Γ_in_cm⁻¹": 61, "highest_vibration_at_Γ_without_the_longitudinal_shift_in_cm⁻¹": 486}, "structure": {"cell": {"a": 4.841, "c": 3.276}, "sites": [["Mn", "2a", 0, 0, 0], ["F", "4f", 0.3044, 0.3044, 0]], "relaxed_in": "HSEsol", "starting_structure": "a measured one from the Crystallography Open Database"}, "notes_on_the_results": {"notes": ["Our DFT code calculated the vibrations at Γ by perturbation theory in HSEsol, for the relaxed crystal, in its magnetic order.", "Optical vibrations at Γ in cm⁻¹, each with the element that has the largest share of its kinetic energy: 61 (100% F), 119 (77% Mn), 156 (×2, 74% F), 225 (100% F), 238 (×2, 100% F), 259 (×2, 98% Mn), 286 (59% F), 327 (77% F), 334 (100% F), 363 (×2, 82% F), 486 (100% F). In a polar crystal these are the transverse frequencies.", "Each element's frequency in cm⁻¹, if one of its atoms moved in every primitive cell, all in step, with the other atoms held, as a root mean square over sites and directions: Mn 208 and F 275. That leaves out the forces between an atom and its own copies, the nearest 3.3 Å away, so an atom that moved alone could be far faster. The root mean square of all the frequencies at Γ, with the three acoustic ones as zero, is 254 cm⁻¹."]}, "run_times": {"this_calculation": ["Our DFT code, HSEsol DFPT Γ-point phonons with their ground state (6 atoms, 175 k-points, spin-polarised): 6.0 min on 32 vCPUs (Intel Xeon)."]}}